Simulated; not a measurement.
{"formula": "Zn3Ga2Al3", "space_group": "Immm", "property": "optical response and colour of a metal", "method": {"name": "r²SCAN", "program": "dft", "known_error": "In our tests on 21 metals, its reflectance near 633 nm missed the measured one by 4 percentage points in the median, but by 19 to 28 in copper, TiN and AuAl₂, and in an earlier test by 38 in VN."}, "notes": ["The spectrum is that of independent particles, without local fields or spin–orbit coupling. The free electrons' damping isn't calculated, but taken as 0.1 eV. The transitions between bands are smeared by 0.1 eV, and their lifetimes, which would smooth peaks and dips, are left out.", "A reflectance is a flat surface's at normal incidence, and the colour is that of its mirror reflection in daylight. They and ε are means over polarisations. The film is free-standing and has that mean ε, and the sunlight is AM1.5G. The sphere is far smaller than the wavelength, and a value for a range is a mean over photon energy. The dip is the lowest clear local minimum from 390 to 750 nm, and its place is only rough.", "The lowest plasmon is taken as the first energy at which ε₁ rises through zero with an ε₂ under 2, or under 5 if that zero is sharp. The strongest peak of energy loss can lie far higher. Over 8 eV ε₁ often grazes zero, so the plasmon can be many eV wide, and another zero could have counted. Its energy hasn't been tested against measurement."], "structure": {"cell": {"a": 3.962, "b": 4.02, "c": 15.866}, "sites": [["Zn", "2a", 0, 0, 0], ["Zn", "4j", 0.5, 0, 0.3811], ["Ga", "4i", 0, 0, 0.2506], ["Al", "2c", 0.5, 0.5, 0], ["Al", "4j", 0.5, 0, 0.124]], "relaxed_in": "r²SCAN", "starting_structure": "a calculated one from the Alexandria database"}, "values": {"unscreened_plasma_energy_of_free_electrons_eV": 10.89, "least_unscreened_plasma_energy_over_polarisations_eV": 10.11, "polarisation_of_plasmon_and_onset": "along b", "lowest_plasmon_eV": 14.3, "interband_onset_eV": null, "reflectance_percent": {"450 nm": 89, "550 nm": 88, "633 nm": 84, "650 nm": 84}, "permittivity_at_633_nm": {"ε1": -45, "ε2": 37}, "dip_in_reflectance": {"wavelength_nm": 720, "reflectance_percent": 81}, "interband_ε2": {"0.5 eV": 176, "0.75 eV": 62, "1 eV": 26, "1.25 eV": 20, "1.5 eV": 29, "2 eV": 34, "3 eV": 7.9, "5 eV": 1.2}, "plasmonic_quality_−ε1/ε2_at_633_nm": 1.2, "colour_CIELAB": {"L*": 95, "a*": -1, "b*": -1, "C*": 2}, "sunlight_absorbed_by_an_opaque_piece_percent": 11, "daylight_through_a_10_nm_film_percent": 7, "width_of_hyperbolic_range_eV": 0.0, "absorption_of_a_small_sphere_in_water_um2_per_um3": {"400 to 700 nm": 3.2, "700 to 1350 nm": 1.2}, "mean_interband_ε2_from_800_to_2500_nm": 51}, "ground_state": {"method": "r²SCAN", "program": "dft", "energy_above_hull_meV_per_atom": 74, "magnetic_order": "none"}, "notes_on_the_results": {"notes": ["The free electrons' plasma energy is 10.89 eV (11.2 along a, 11.4 along b and 10.1 along c). The plasmon is given for light polarised along b, where the crystal conducts best. With the transitions between bands, the lowest plasmon lies at 14.30 eV, where that polarisation's ε₁ rises through zero and ε₂, with the free electrons' part, is 0.31.", "Up to 8 eV, the mean ε₂ of the transitions between bands has a local peak of 38 at 1.8 eV. For light polarised along b, the ε₂ of the transitions between bands is already over 1 at 0.3 eV, the lowest energy that is looked at, so no onset is given. A clear window, in which it stays under 1 just above the plasmon, is looked for only where the plasmon lies under 5 eV.", "At 633 nm, depending on the polarisation, it reflects 84% along a, 89% along b and 80% along c, a contrast of 9 points.", "The absorption of a small sphere of it in water has no strong, clear peak between 0.5 and 5 eV, but rises to 25 μm² per μm³ by 5 eV. The sphere's plasmon needs ε₁ near −3.5 and a small ε₂.", "The remaining notes are on the crystal's structure and ground state.", "The crystal's relaxation began in space group C2/m with 8 atoms in the primitive cell, and ended within 0.03 Å of the higher symmetry of space group Immm."]}, "run_times": {"this_property": ["r²SCAN single point with independent-particle optics (8 atoms, 512 k-points, 78 bands, k·p interpolation between the k-points): 3.0 min on 4 vCPUs (Intel Xeon)."]}}